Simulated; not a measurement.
{"property": "adsorption energy", "adsorbate": "GaEt3", "adsorbate_name": "triethylgallium", "adsorbate_formula": "C6H15Ga", "surface": "W(110), with half a layer of O in threefold hollows (2×1)", "series": ["Adsorption of GaEt3 on metals with adsorbed O, changing the metal, with its usual cover of O"], "definition": "The energy of the slab with one adsorbate, less those of the relaxed clean slab and the free adsorbate, so that a negative one means binding. It has no zero-point, thermal or spin–orbit term.", "method": "Plane-wave PAW DFT, with a dipole correction and Gaussian smearing of 0.2 eV, extrapolated to none. r²SCAN+rVV10 relaxed the slabs at a cutoff of 570 eV with a Γ-centred 3×3 mesh. rev-vdW-DF2 and vdW-DF2 each relaxed the lowest structure and its references again, with no search of its own (so a looser form may be lower in it) and with the slab scaled to its own lattice, at 510 eV (570 for vdW-DF2). The free adsorbate is in a box, at Γ with 0.01 eV of smearing, relaxed from a conformer that the learned potential OrbMol chose. The DFT code's cutoffs are the middle of a smooth edge, and its single points have its search for lower electronic states. The slab's runs have no spin.", "slab": "The slab was cut from the bulk crystal, with 4 atomic layers. The lowest 2 are held at the bulk's places. Its cell has 64 W and 8 O, and one adsorbate on one side, which is 0.88 per nm².", "search": "The learned potential PET-MAD with D3 and another learned potential proposed poses from 240 starts and 48 further moves. DFT took a few steps in 10 trials, and went on to relax 4. The search was for the whole molecule, and didn't look for its reactions, whose products may lie much lower. Starts were put in contact, so a barrier may lie between the gas and a structure here.", "known_errors": "This sort of face wasn't checked against measurements. On others r²SCAN+rVV10 mostly bound small adsorbates too strongly, with mean errors of 23% for atoms, radicals and CO on bare metals, 31% for other molecules there and 41% on bare conducting compounds. Against the RPA on its own structures, on Cu, Ru, Mo and TiN, r²SCAN+rVV10 bound molecules more strongly by 0.42 eV on average (44%, in 38 cases), and atoms and radicals by 0.45 eV (12%, in 17). rev-vdW-DF2 did so by 21% and 13%. In 70 random cases, two searches that were at least as thorough as this one differed by over 0.05 eV in five (by up to 1.2 eV, or about 50%), and in a sixth only one of them found a minimum with the molecule whole. So a lower structure is missed in a few per cent or more. In 25 cases, 1.3 to 2 times the area moved the energy by 0.02 eV on average (1%), and 0.19 at most. On ten metallic faces two more held layers moved CO's and O's energies by 0.06 eV on average (2%), and by 0.13 at most.", "adsorption_energy_eV": {"r²SCAN+rVV10": -1.17, "rev-vdW-DF2": -0.94, "vdW-DF2": -0.84}, "agreement": "The 3 functionals agree on the sign. They span 0.33 eV, or 28% of r²SCAN+rVV10's value.", "log10_of_the_desorption_rate_per_s": {"about": "Only an estimate, which takes the binding energy for the barrier. Its prefactor of 1e16 per second is assumed, and could be off by two or three powers of ten. Each 0.1 eV of error in the energy is about another, and r²SCAN+rVV10 mostly binds too strongly, so the true rate is probably higher, and may lie outside the range. A reaction may come first.", "150 °C": {"r²SCAN+rVV10": 2, "range_over_the_functionals": [2, 6]}, "300 °C": {"r²SCAN+rVV10": 6, "range_over_the_functionals": [6, 9]}}, "in_r²SCAN+rVV10": {"geometry": {"about": "A bond here is a distance within 0.4 Å of the sum of two covalent radii, or 0.3 Å with H.", "binding": "Its Ga is bonded to 1 O of the surface.", "bonds_to_the_surface": {"adsorbate Ga (which had bonds to 3 C) to surface O (which had bonds to 3 W)": {"ang": [2.26], "bond_index_ICOBI": [0.28]}}, "height_of_its_lowest_C_over_the_outermost_O_ang": 2.03, "its_most_changed_bonds_free_and_adsorbed_ang": {"Ga–C": [[1.971, 2.003], [1.971, 1.98], [1.971, 1.979]], "C–H": [[1.097, 1.126], [1.092, 1.107], [1.092, 1.101], [1.097, 1.093]]}, "angles_free_and_adsorbed_deg": {"at its bonded Ga": [[119.9, 120.0, 120.0], [115.3, 118.1, 123.2]]}, "largest_move_in_the_slab_but_for_H_ang": {"O": 0.06}, "shortest_distance_to_its_periodic_images_ang": 4.32}, "parts_of_the_energy_eV": {"straining_the_slab": 0.04, "straining_the_adsorbate": 0.18, "between_its_periodic_images_without_the_slab": -0.01, "joining_the_two_in_those_shapes": -1.38}, "rVV10's_term_within_the_whole_eV": -0.75, "bader_charges_e": {"net_on_the_adsorbate's_atoms": 0.0, "at_its_closest_bonds_before_and_after": {"adsorbate Ga (which had bonds to 3 C)": [1.26, 1.34], "surface O (which had bonds to 3 W)": [-1.14, -1.21]}}, "dipole_of_the_free_adsorbate_debye": 0.01, "work_function_clean_and_covered_eV": [5.13, 4.84], "other_relaxed_structures": [{"binding": "Its Ga is near enough to the surface's O for a long or partial bond.", "closest_bonds": ["adsorbate Ga (which had bonds to 3 C) to surface O (which had bonds to 3 W), 2.30 Å"], "energy_from_the_same_zero_eV": -1.11}], "structure": {"about": "In Å, from the slab's nearest atom, with z along the outward normal.", "cell_ang": [[10.951, 0.0, 0.0], [-3.65, 10.325, 0.0], [0.0, 0.0, 29.0]], "adsorbate": ["Ga 0.19 0.38 2.22", "C 0.99 3.30 2.46", "C 1.44 1.92 1.98", "H 1.71 4.09 2.21", "H 0.02 3.58 2.06", "H 0.89 3.30 3.55", "H 2.42 1.67 2.40", "H 1.65 1.98 0.88", "C -2.50 -0.73 2.29", "C -1.76 0.59 2.49", "H -2.21 -1.48 3.03", "H -3.59 -0.62 2.32", "H -2.28 -1.18 1.30", "H -2.14 1.36 1.82", "H -1.94 0.96 3.50", "C 2.54 -1.41 2.54", "C 1.04 -1.31 2.81", "H 2.78 -1.26 1.48", "H 3.11 -0.66 3.10", "H 2.95 -2.39 2.81", "H 0.85 -1.39 3.89", "H 0.51 -2.15 2.36"], "nearest_atoms_of_the_slab": ["O 0.00 0.00 0.00", "W 0.49 1.68 -1.19", "O 0.90 -2.57 -0.07", "O -0.93 2.61 -0.07", "W 3.12 1.78 -1.24", "W -1.47 -0.82 -1.24", "O -4.58 -2.56 -0.05", "W 4.02 -0.81 -1.24", "W 1.40 -0.91 -1.20", "W -4.08 -0.92 -1.19", "W -2.37 1.77 -1.25", "O 4.55 2.60 -0.05", "O -5.49 0.02 -0.05", "O 3.63 5.18 -0.06", "O -1.84 5.18 -0.06", "W 2.20 4.37 -1.26", "W -0.42 4.25 -1.20", "W -3.17 -3.50 -1.19", "W 2.31 -3.50 -1.20", "W -0.54 -3.39 -1.25"]}}, "as_the_other_functionals_relaxed_it": {"rev-vdW-DF2": {"lattice_longer_by_percent": 0.3, "binding": "Its Ga is near enough to the surface's O for a long or partial bond.", "distance_from_its_Ga_to_O_ang": 2.39}, "vdW-DF2": {"lattice_longer_by_percent": 2.7, "binding": "No atom of it is within bonding distance of the surface, and it has no ordinary hydrogen bond.", "distance_from_its_Ga_to_O_ang": 2.72}}, "orbital_levels_from_the_vacuum_eV": {"about": "An empty level within 1.2 eV of the vacuum is left out.", "r²SCAN+rVV10": {"free_adsorbate": {"highest_filled": -5.84}}}, "runs_below": "They are those on the slab with its adsorbate, and any that ran out of memory. The references' had like inputs, and are left out with their warnings. The first steps were stopped after six on purpose, which the DFT code can call a failure.", "run_times": ["relaxations with a learned potential, and not DFT (94 atoms): 35 s on one shared H100.", "search for poses with the learned potential PET-MAD-S 1.6.0 and D3 (94 atoms): 1,079 s on 16 vCPUs (AMD EPYC).", "r²SCAN+rVV10 first steps from several poses in the DFT code, 3 runs (94 atoms): 3,222 to 3,828 s each on 8 vCPUs (AMD EPYC, Intel Xeon).", "r²SCAN+rVV10 relaxation, 4 runs (94 atoms): 860 to 5,596 s each on 8 vCPUs (AMD EPYC, Intel Xeon).", "r²SCAN+rVV10 single point, 4 runs (94 atoms): 209 to 426 s each on 16 vCPUs (AMD EPYC).", "run in the DFT code that needed more memory, 2 runs: 227 to 581 s each on 8 vCPUs (Intel Xeon).", "rev-vdW-DF2 relaxation (94 atoms): 1,809 s on 8 vCPUs (Intel Xeon).", "rev-vdW-DF2 single point (94 atoms): 108 s on 16 vCPUs (AMD EPYC).", "vdW-DF2 relaxation (94 atoms): 748 s on 16 vCPUs (AMD EPYC).", "vdW-DF2 single point (94 atoms): 111 s on 16 vCPUs (AMD EPYC)."]}